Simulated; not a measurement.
{"formula": "HoRe2", "space_group": "P6_3/mmc", "property": "phonon spectrum", "method": {"name": "harmonic phonons by finite displacements in r²SCAN", "program": "Our DFT code for the forces and phonopy 4.13 for the interpolation, with our own scripts for the force constants and sums", "known_error": "In our tests on crystals that r²SCAN makes metals without moments, the entropy at 298 K was typically 2% from the measured one and at worst 13% too low (13 crystals), the highest optical frequency at Γ, without any longitudinal shift, typically 4% and at worst 14% (14), and the zone's boundary wasn't tested."}, "notes": ["The force constants are from frozen waves at 4 distinct wavevectors, on a superlattice that is at least 10 Å across.", "The electrons are smeared by 0.15 eV, which weakens any anomaly that comes from the Fermi surface.", "The sums over the modes are given whether or not the crystal survives to each temperature, and leave out anharmonicity, thermal expansion and the electrons' part.", "The sums also lack the part of the 4f electrons that are held in the core.", "The k-points can move a metal's low modes far: in our tests a denser mesh raised one by half in one metal, and made a large imaginary one real in another.", "An instability that the Fermi surface causes between the calculated wavevectors could be missed, as could a weak one to a uniform strain.", "The Debye temperature is that of a Debye spectrum with the same mean frequency, and can lie far from the usual one, which rests on the sound waves.", "The dispersion's lines are in the reciprocal axes of the conventional cell, and run from Γ up to the wave that doubles the primitive cell. A point with * is interpolated, which is least sure for the lowest branches, and can make a real mode imaginary.", "Our tests of these vibrations against measurement had no crystal with a partly filled 4f shell in the core.", "The values leave out spin–orbit coupling.", "The remaining notes are on the crystal's structure and ground state.", "Ho is calculated as trivalent, with its 4f electrons held in the core, so their moment and levels are left out. Its PAW file is pslibrary's, regenerated with an added f projector that was set by agreement with VASP.", "The ground state's values with spin–orbit coupling are our DFT code's without it, plus the changes that VASP finds in r²SCAN, since our DFT code can't add it with our PAW files that hold 4f electrons in the core."], "values": {"has_imaginary_modes": false, "highest_frequency_cm-1": 222, "optical_frequencies_at_gamma_cm-1": [74, 74, 80, 80, 83, 113, 113, 120, 120, 120, 124, 124, 126, 141, 141, 141, 142, 143, 143, 144, 144, 147, 147, 148, 156, 156, 160, 160, 163, 163, 175, 211, 222], "frequencies_at_zone_boundary_cm-1": {"A": [35, 35, 35, 35, 82, 82, 104, 104, 104, 104, 120, 120, 126, 126, 126, 126, 132, 132, 139, 139, 139, 139, 143, 143, 152, 152, 152, 152, 163, 163, 163, 163, 166, 166, 217, 217], "M": [56, 61, 68, 73, 74, 93, 102, 104, 104, 106, 111, 112, 114, 115, 115, 118, 124, 127, 130, 135, 136, 138, 139, 140, 140, 145, 146, 149, 156, 166, 167, 167, 170, 175, 181, 197], "L": [71, 71, 80, 80, 85, 85, 88, 88, 109, 109, 114, 114, 117, 117, 123, 123, 126, 126, 131, 131, 137, 137, 141, 141, 141, 141, 150, 150, 153, 153, 170, 170, 171, 171, 191, 191]}, "dispersion_cm-1": {"(ζ, 0, 0)": {"ζ = 0": [0, 0, 0, 74, 74, 80, 80, 83, 113, 113, 120, 120, 120, 124, 124, 126, 141, 141, 141, 142, 143, 143, 144, 144, 147, 147, 148, 156, 156, 160, 160, 163, 163, 175, 211, 222], "ζ = 1/4*": [33, 34, 63, 74, 82, 83, 89, 97, 99, 105, 115, 116, 117, 124, 125, 127, 129, 130, 131, 136, 137, 142, 142, 142, 144, 145, 149, 150, 158, 163, 164, 164, 171, 173, 198, 211], "ζ = 1/2": [56, 61, 68, 73, 74, 93, 102, 104, 104, 106, 111, 112, 114, 115, 115, 118, 124, 127, 130, 135, 136, 138, 139, 140, 140, 145, 146, 149, 156, 166, 167, 167, 170, 175, 181, 197]}, "(ζ, ζ, 0)": {"ζ = 0": [0, 0, 0, 74, 74, 80, 80, 83, 113, 113, 120, 120, 120, 124, 124, 126, 141, 141, 141, 142, 143, 143, 144, 144, 147, 147, 148, 156, 156, 160, 160, 163, 163, 175, 211, 222], "ζ = 1/3*": [64, 65, 65, 82, 82, 85, 91, 98, 98, 104, 104, 108, 110, 113, 113, 121, 127, 127, 134, 134, 137, 142, 142, 149, 152, 152, 154, 154, 154, 157, 157, 169, 169, 169, 172, 190], "ζ = 1/2": [56, 61, 68, 73, 74, 93, 102, 104, 104, 106, 111, 112, 114, 115, 115, 118, 124, 127, 130, 135, 136, 138, 139, 140, 140, 145, 146, 149, 156, 166, 167, 167, 170, 175, 181, 197]}, "(0, 0, ζ)": {"ζ = 0": [0, 0, 0, 74, 74, 80, 80, 83, 113, 113, 120, 120, 120, 124, 124, 126, 141, 141, 141, 142, 143, 143, 144, 144, 147, 147, 148, 156, 156, 160, 160, 163, 163, 175, 211, 222], "ζ = 1/4*": [16, 16, 43, 56, 56, 94, 94, 97, 111, 111, 120, 121, 121, 122, 125, 128, 128, 137, 137, 139, 141, 143, 143, 146, 151, 151, 154, 154, 156, 161, 161, 164, 164, 172, 213, 220], "ζ = 1/2": [35, 35, 35, 35, 82, 82, 104, 104, 104, 104, 120, 120, 126, 126, 126, 126, 132, 132, 139, 139, 139, 139, 143, 143, 152, 152, 152, 152, 163, 163, 163, 163, 166, 166, 217, 217]}}, "density_of_states": {"bin_width_cm-1": 20, "percent_of_modes": [0, 1, 3, 7, 10, 18, 23, 18, 14, 3, 2, 0]}, "mean_frequency_cm-1": 127, "mean_frequency_by_element_cm-1": {"Ho": 124, "Re": 129}, "debye_temperature_of_the_mean_frequency_K": 244, "widest_gap_cm-1": 0, "zero_point_energy_meV_per_atom": 23.6, "vibrational_free_energy_meV_per_atom": {"50 K": 23, "100 K": 18, "200 K": -5, "298 K": -40, "600 K": -192, "1000 K": -452}, "vibrational_entropy_J_per_K_mol_atoms": {"50 K": 4.4, "100 K": 14.5, "200 K": 29.4, "298 K": 38.8, "600 K": 56.0, "1000 K": 68.6}, "isochoric_heat_capacity_J_per_K_mol_atoms": {"50 K": 9.7, "100 K": 18.8, "200 K": 23.2, "298 K": 24.1, "600 K": 24.7, "1000 K": 24.9}, "isochoric_specific_heat_at_298_K_J_per_g_K": 0.135, "mean_on_site_force_constant_N_per_m": {"Ho": 159, "Re": 198}, "rms_displacement_along_one_axis_at_298_K_Å": {"Ho": 0.067, "Re": 0.064}, "rms_displacement_along_one_axis_at_0_K_Å": {"Ho": 0.03, "Re": 0.028}, "rms_displacement_by_axis_at_298_K_Å": {"Ho": {"c": 0.066, "perpendicular to c": 0.067}, "Re": {"c": 0.063, "perpendicular to c": 0.065}}}, "structure": {"cell": {"a": 5.382, "c": 8.773}, "sites": [["Ho", "4f", "1/3", "2/3", 0.0617], ["Re", "2a", 0, 0, 0], ["Re", "6h", 0.8291, 0.6582, 0.25]], "relaxed_in": "r²SCAN", "starting_structure": "a calculated one from the Materials Project"}, "ground_state": {"method": "r²SCAN", "program": "our DFT code", "energy_above_hull_meV_per_atom": 0, "magnetic_order_without_4f_moments": "none"}, "notes_on_the_results": {"notes": ["The zone's boundary is listed only where a wave doubles the cell. The softest mode there has 66% of its kinetic energy on Re and 34% on Ho, and moves the atoms mostly perpendicular to c.", "The spectrum has no gap wider than 6 cm⁻¹."]}, "run_times": {"this_property": ["Our DFT code, r²SCAN single point (12 atoms, 600 k-points): 44 s on 4 vCPUs (Intel Xeon).", "Our DFT code, r²SCAN single point, 22 runs: from 82 s (12 atoms, 600 k-points) to 5.5 min (24 atoms, 300 k-points) on 16 vCPUs (Intel Xeon), summing to 82 min.", "phonopy, phonon spectrum and thermal properties from given force constants (12 atoms): 2 s on 4 vCPUs (AMD EPYC).", "phonopy, phonon density of states from given force constants (12 atoms): 2 s on 4 vCPUs (AMD EPYC).", "phonopy, phonon dispersion from given force constants (12 atoms): 2 s on 4 vCPUs (AMD EPYC).", "Together these used 22 vCPU-hours."]}}